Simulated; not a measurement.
{"series": "Al0.67Sc0.33N with n Zn on cation sites and n O on anion sites, in a cell of 48 formula units, stress-free", "what_changes": "the number n", "about": "These values are gathered from the members' own records, and the series may have further members that aren't given here. A pair of members is compared in the methods that have both. The methods disagree on it if two put it in opposite orders, each by more than any stated margin, and it's otherwise too close to tell if one is within that margin. Signs are counted likewise. A percentage is null where the mean size is within the margin. Agreement between methods doesn't show that they're right.", "quantities": [{"quantity": "the rock salt phase's energy over the wurtzite phase's, in meV per formula unit", "methods_and_checks": ["DFT, from structures that the learned potential PET-MAD proposed. Each semilocal functional has its own relaxations, and any other method is a single point on those of r²SCAN+rVV10. Rock salt's cations are always quasi-random. The nearest checks against measurements follow, for r²SCAN+rVV10. The dopant's share past which rock salt is lower than wurtzite, against where it first appears in films: 33% off on 4 values (mark 25%). This missed our marks. It's 49% against 35 to 40% in AlScN, 37% against 58% in ZnMgO, and 19% against 30% in AlCrN."], "members": [{"member": "n = 0 (Al32Sc16N48)", "r²SCAN+rVV10": 101.9, "r²SCAN": 147.4, "PBEsol": 26.4, "LDA": 3.3, "HSE06": 109.0}, {"member": "n = 1 (Al31Sc16ZnN47O)", "r²SCAN+rVV10": 107.2, "r²SCAN": 152.2, "PBEsol": 35.8, "LDA": 13.1, "HSE06": 116.4}, {"member": "n = 2 (Al30Sc16Zn2N46O2)", "r²SCAN+rVV10": 119.2, "r²SCAN": 164.1, "PBEsol": 50.8, "LDA": 28.6, "HSE06": 131.4}, {"member": "n = 4 (Al28Sc16Zn4N44O4)", "r²SCAN+rVV10": 119.4, "r²SCAN": 163.8, "PBEsol": 58.6, "LDA": 36.9, "HSE06": 135.9}], "agreement": {"margin": 2.0, "all methods": {"on_each_member's_sign": {"agree": 4, "disagree": 0}, "on_each_pair's_order": {"agree": 5, "disagree": 0, "too_close_to_tell": 1}}, "r²SCAN against r²SCAN+rVV10": {"on_each_member's_sign": {"agree": 4, "disagree": 0}, "on_each_pair's_order": {"agree": 5, "disagree": 0, "too_close_to_tell": 1}, "mean_difference": 44.9, "mean_absolute_difference_as_percent_of_the_mean_size": 40.2, "mean_absolute_difference_in_changes_between_members_as_percent_of_their_mean_size": 5.3}, "PBEsol against r²SCAN+rVV10": {"on_each_member's_sign": {"agree": 4, "disagree": 0}, "on_each_pair's_order": {"agree": 5, "disagree": 0, "too_close_to_tell": 1}, "mean_difference": -69.0, "mean_absolute_difference_as_percent_of_the_mean_size": 61.7, "mean_absolute_difference_in_changes_between_members_as_percent_of_their_mean_size": 73.0}, "LDA against r²SCAN+rVV10": {"on_each_member's_sign": {"agree": 4, "disagree": 0}, "on_each_pair's_order": {"agree": 5, "disagree": 0, "too_close_to_tell": 1}, "mean_difference": -91.5, "mean_absolute_difference_as_percent_of_the_mean_size": 81.7, "mean_absolute_difference_in_changes_between_members_as_percent_of_their_mean_size": 80.3}, "HSE06 against r²SCAN+rVV10": {"on_each_member's_sign": {"agree": 4, "disagree": 0}, "on_each_pair's_order": {"agree": 5, "disagree": 0, "too_close_to_tell": 1}, "mean_difference": 11.2, "mean_absolute_difference_as_percent_of_the_mean_size": 10.1, "mean_absolute_difference_in_changes_between_members_as_percent_of_their_mean_size": 48.4}}}, {"quantity": "the wurtzite phase's gap, in eV", "methods_and_checks": ["DFT, from structures that the learned potential PET-MAD proposed. Each semilocal functional has its own relaxations, and any other method is a single point on those of r²SCAN+rVV10. The gap counts a defect's level. The nearest checks against measurements follow. The HSE06 gap, against AlScN, AlBN, AlYN and ZnMgO films: 12% off on 13 values (mark 10%); the changes are 39% off; 7 of 8 go the right way. This missed our marks."], "members": [{"member": "n = 0 (Al32Sc16N48)", "r²SCAN+rVV10": 3.7, "r²SCAN": 3.75, "PBEsol": 3.19, "LDA": 3.14, "HSE06": 4.58}, {"member": "n = 1 (Al31Sc16ZnN47O)", "r²SCAN+rVV10": 3.56, "r²SCAN": 3.6, "PBEsol": 3.1, "LDA": 3.03, "HSE06": 4.45}, {"member": "n = 2 (Al30Sc16Zn2N46O2)", "r²SCAN+rVV10": 3.38, "r²SCAN": 3.43, "PBEsol": 2.89, "LDA": 2.81, "HSE06": 4.27}, {"member": "n = 4 (Al28Sc16Zn4N44O4)", "r²SCAN+rVV10": 3.25, "r²SCAN": 3.3, "PBEsol": 2.78, "LDA": 2.69, "HSE06": 4.15}], "agreement": {"margin": 0.03, "all methods": {"on_each_member's_sign": {"agree": 4, "disagree": 0}, "on_each_pair's_order": {"agree": 6, "disagree": 0}}, "r²SCAN against r²SCAN+rVV10": {"on_each_member's_sign": {"agree": 4, "disagree": 0}, "on_each_pair's_order": {"agree": 6, "disagree": 0}, "mean_difference": 0.0475, "mean_absolute_difference_as_percent_of_the_mean_size": 1.4, "mean_absolute_difference_in_changes_between_members_as_percent_of_their_mean_size": 2.0}, "PBEsol against r²SCAN+rVV10": {"on_each_member's_sign": {"agree": 4, "disagree": 0}, "on_each_pair's_order": {"agree": 6, "disagree": 0}, "mean_difference": -0.483, "mean_absolute_difference_as_percent_of_the_mean_size": 13.9, "mean_absolute_difference_in_changes_between_members_as_percent_of_their_mean_size": 11.1}, "LDA against r²SCAN+rVV10": {"on_each_member's_sign": {"agree": 4, "disagree": 0}, "on_each_pair's_order": {"agree": 6, "disagree": 0}, "mean_difference": -0.555, "mean_absolute_difference_as_percent_of_the_mean_size": 16.0, "mean_absolute_difference_in_changes_between_members_as_percent_of_their_mean_size": 7.8}, "HSE06 against r²SCAN+rVV10": {"on_each_member's_sign": {"agree": 4, "disagree": 0}, "on_each_pair's_order": {"agree": 6, "disagree": 0}, "mean_difference": 0.89, "mean_absolute_difference_as_percent_of_the_mean_size": 25.6, "mean_absolute_difference_in_changes_between_members_as_percent_of_their_mean_size": 3.9}}}, {"quantity": "the barrier to uniform reversal by the layered hexagonal structure, in meV per formula unit", "methods_and_checks": ["DFT, from structures that the learned potential PET-MAD proposed. Each semilocal functional has its own relaxations, and any other method is a single point on those of r²SCAN+rVV10. A barrier is its top over the starting state, so it leaves out the larger climb from any lower structure on the way. Barriers have no measured values. The nearest checks against measurements follow, for r²SCAN+rVV10. The steepest slope of a uniform reversal's energy against its polarisation, in stress-free cells, against alloy films' coercive fields: 4.0 times as large on 9 values (mark 50%). This missed our marks. In clamped AlScN it's 6 times. Films switch by nuclei and moving walls. That slope's relative changes, against those of coercive fields: the changes are 39% off; 12 of 14 go the right way. This met our marks."], "members": [{"member": "n = 0 (Al32Sc16N48)", "r²SCAN+rVV10": 81.8, "r²SCAN": 91.2, "PBEsol": 52.7, "LDA": 46.0, "HSE06": 80.3}, {"member": "n = 1 (Al31Sc16ZnN47O)", "r²SCAN+rVV10": 80.8, "r²SCAN": 89.8, "PBEsol": 53.2, "LDA": 47.2, "HSE06": 79.2}, {"member": "n = 2 (Al30Sc16Zn2N46O2)", "r²SCAN+rVV10": 87.6, "r²SCAN": 96.6, "PBEsol": 59.9, "LDA": 54.2, "HSE06": 86.5}, {"member": "n = 4 (Al28Sc16Zn4N44O4)", "r²SCAN+rVV10": 89.7, "r²SCAN": 98.4, "PBEsol": 63.3, "LDA": 57.8, "HSE06": 89.6}], "agreement": {"margin": 2.0, "all methods": {"on_each_member's_sign": {"agree": 4, "disagree": 0}, "on_each_pair's_order": {"agree": 4, "disagree": 0, "too_close_to_tell": 2}}, "r²SCAN against r²SCAN+rVV10": {"on_each_member's_sign": {"agree": 4, "disagree": 0}, "on_each_pair's_order": {"agree": 4, "disagree": 0, "too_close_to_tell": 2}, "mean_difference": 9.03, "mean_absolute_difference_as_percent_of_the_mean_size": 10.6, "mean_absolute_difference_in_changes_between_members_as_percent_of_their_mean_size": 6.5}, "PBEsol against r²SCAN+rVV10": {"on_each_member's_sign": {"agree": 4, "disagree": 0}, "on_each_pair's_order": {"agree": 5, "disagree": 0, "too_close_to_tell": 1}, "mean_difference": -27.7, "mean_absolute_difference_as_percent_of_the_mean_size": 32.6, "mean_absolute_difference_in_changes_between_members_as_percent_of_their_mean_size": 25.2}, "LDA against r²SCAN+rVV10": {"on_each_member's_sign": {"agree": 4, "disagree": 0}, "on_each_pair's_order": {"agree": 5, "disagree": 0, "too_close_to_tell": 1}, "mean_difference": -33.7, "mean_absolute_difference_as_percent_of_the_mean_size": 39.6, "mean_absolute_difference_in_changes_between_members_as_percent_of_their_mean_size": 36.6}, "HSE06 against r²SCAN+rVV10": {"on_each_member's_sign": {"agree": 4, "disagree": 0}, "on_each_pair's_order": {"agree": 5, "disagree": 0, "too_close_to_tell": 1}, "mean_difference": -1.07, "mean_absolute_difference_as_percent_of_the_mean_size": 1.3, "mean_absolute_difference_in_changes_between_members_as_percent_of_their_mean_size": 15.1}}}, {"quantity": "the barrier on the lowest free path found, in meV per formula unit", "methods_and_checks": ["DFT, from structures that the learned potential PET-MAD proposed. Each semilocal functional has its own relaxations, and any other method is a single point on those of r²SCAN+rVV10. A barrier is its top over the starting state, so it leaves out the larger climb from any lower structure on the way. On a free path the rows of atoms needn't reverse in step, so its barrier depends on the cell's size. The main method is r²SCAN+rVV10. The other methods have only the saddle that is highest in the main one. Barriers have no measured values. The nearest checks against measurements follow, for r²SCAN+rVV10. The steepest slope of a uniform reversal's energy against its polarisation, in stress-free cells, against alloy films' coercive fields: 4.0 times as large on 9 values (mark 50%). This missed our marks. In clamped AlScN it's 6 times. Films switch by nuclei and moving walls. That slope's relative changes, against those of coercive fields: the changes are 39% off; 12 of 14 go the right way. This met our marks."], "members": [{"member": "n = 0 (Al32Sc16N48)", "r²SCAN+rVV10": 60.0, "r²SCAN": 58.1, "PBEsol": 56.9, "HSE06": 56.9}, {"member": "n = 1 (Al31Sc16ZnN47O)", "note": "Its own record lists a doubt. In LDA no saddle was found near the free path's top, so it has no value there.", "r²SCAN+rVV10": 60.7, "r²SCAN": 59.2, "PBEsol": 55.8, "HSE06": 57.3}, {"member": "n = 2 (Al30Sc16Zn2N46O2)", "r²SCAN+rVV10": 65.7, "r²SCAN": 62.9, "PBEsol": 62.9, "HSE06": 62.1}, {"member": "n = 4 (Al28Sc16Zn4N44O4)", "r²SCAN+rVV10": 59.8, "r²SCAN": 60.1, "PBEsol": 52.1, "LDA": 50.4, "HSE06": 58.0}]}, {"quantity": "the polarisation that reverses by the layered hexagonal structure, in μC/cm²", "methods_and_checks": ["DFT, from structures that the learned potential PET-MAD proposed. Each semilocal functional has its own relaxations, and any other method is a single point on those of r²SCAN+rVV10. The nearest checks against measurements follow, for r²SCAN+rVV10. The polarisation, against the remanent one of AlScN, AlBN, AlYN, AlGdN, GaScN and ZnMgO films: 7% off on 15 values (mark 10%); the changes are 37% off; 6 of 6 go the right way. This met our marks."], "members": [{"member": "n = 0 (Al32Sc16N48)", "r²SCAN+rVV10": 110.5, "r²SCAN": 111.3, "PBEsol": 108.4, "LDA": 108.6}, {"member": "n = 1 (Al31Sc16ZnN47O)", "r²SCAN+rVV10": 108.0, "r²SCAN": 109.1, "PBEsol": 105.7, "LDA": 105.6}, {"member": "n = 2 (Al30Sc16Zn2N46O2)", "r²SCAN+rVV10": 105.2, "r²SCAN": 106.3, "PBEsol": 102.8, "LDA": 102.5}, {"member": "n = 4 (Al28Sc16Zn4N44O4)", "r²SCAN+rVV10": 100.8, "r²SCAN": 102.0, "PBEsol": 98.3, "LDA": 97.9}], "agreement": {"margin": 0.3, "all methods": {"on_each_member's_sign": {"agree": 4, "disagree": 0}, "on_each_pair's_order": {"agree": 6, "disagree": 0}}, "r²SCAN against r²SCAN+rVV10": {"on_each_member's_sign": {"agree": 4, "disagree": 0}, "on_each_pair's_order": {"agree": 6, "disagree": 0}, "mean_difference": 1.05, "mean_absolute_difference_as_percent_of_the_mean_size": 1.0, "mean_absolute_difference_in_changes_between_members_as_percent_of_their_mean_size": 3.8}, "PBEsol against r²SCAN+rVV10": {"on_each_member's_sign": {"agree": 4, "disagree": 0}, "on_each_pair's_order": {"agree": 6, "disagree": 0}, "mean_difference": -2.32, "mean_absolute_difference_as_percent_of_the_mean_size": 2.2, "mean_absolute_difference_in_changes_between_members_as_percent_of_their_mean_size": 4.1}, "LDA against r²SCAN+rVV10": {"on_each_member's_sign": {"agree": 4, "disagree": 0}, "on_each_pair's_order": {"agree": 6, "disagree": 0}, "mean_difference": -2.48, "mean_absolute_difference_as_percent_of_the_mean_size": 2.3, "mean_absolute_difference_in_changes_between_members_as_percent_of_their_mean_size": 10.3}}}]}